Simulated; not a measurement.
{"formula": "C13H9Cu2N3O4", "space_group": "Pc", "property": "electric field gradients and quadrupole couplings", "method": {"name": "r²SCAN+rVV10", "program": "dft", "known_error": "In our tests on 74 crystals, 83 quadrupole couplings of various elements lay typically 10% from the measured ones, and within 25% four times in five, though small ones can be far off."}, "notes": ["The gradients are for atoms at rest. Vzz is the tensor's principal value of largest size. A coupling is the size of eQVzz/h, for the isotope's tabulated quadrupole moment Q (Stone, IAEA, INDC(NDS)-0833, 2021). A site's number counts its element's sites in the structure's order.", "Our tests had no ²H, and no ¹⁴N in a molecule. Where water or a CH₃, NH₃ or NH₄ group turns, a measured coupling is an average, and can be far smaller.", "The remaining notes are on the crystal's structure and ground state.", "r²SCAN binds monovalent Cu in oxides too weakly against divalent Cu and the metal, by about 0.1 eV for each Cu atom in our test against measurement. So it makes Cu₂O unstable against CuO and Cu, though the real one is stable.", "r²SCAN+rVV10 puts Cu's and Ag's filled d levels too high, so such a compound's gap is typically 0.6 to 1.1 eV too narrow, and can close."], "caution": "Some of these results are doubtful; see the notes after them.", "structure": {"cell": {"a": 10.385, "b": 5.202, "c": 12.101, "beta": 106.74}, "sites": [["Cu", "2a", 0, 0.0662, 0], ["Cu", "2a", 0.3122, 0.4244, 0.1914], ["C", "2a", 0.124, 0.1694, 0.5699], ["C", "2a", 0.3196, 0.1082, 0.3823], ["C", "2a", 0.3657, 0.0842, 0.9626], ["C", "2a", 0.4682, 0.2455, 0.9514], ["C", "2a", 0.4687, 0.0103, 0.7817], ["C", "2a", 0.5184, 0.2098, 0.8575], ["C", "2a", 0.5243, 0.4473, 0.0399], ["C", "2a", 0.7934, 0.0609, 0.1426], ["C", "2a", 0.8044, 0.2894, 0.3273], ["C", "2a", 0.8532, 0.2605, 0.2323], ["C", "2a", 0.8531, 0.4871, 0.4044], ["C", "2a", 0.9544, 0.4262, 0.222], ["C", "2a", 0.9992, 0.3824, 0.8034], ["O", "2a", 0.4914, 0.4599, 0.13], ["O", "2a", 0.6103, 0.4009, 0.5141], ["O", "2a", 0.7059, 0.0847, 0.6645], ["O", "2a", 0.8281, 0.0532, 0.0517], ["N", "2a", 0.2012, 0.3283, 0.6143], ["N", "2a", 0.3717, 0.1486, 0.2938], ["N", "2a", 0.9476, 0.6522, 0.3925], ["H", "2a", 0.0771, 0.2495, 0.797], ["H", "2a", 0.2401, 0.2368, 0.3888], ["H", "2a", 0.3215, 0.1063, 0.033], ["H", "2a", 0.5086, 0.0261, 0.2099], ["H", "2a", 0.5966, 0.3314, 0.8436], ["H", "2a", 0.6526, 0.2585, 0.5821], ["H", "2a", 0.7276, 0.1631, 0.3406], ["H", "2a", 0.8141, 0.4813, 0.977], ["H", "2a", 0.9983, 0.4103, 0.1512]], "relaxed_in": "r²SCAN+rVV10", "starting_structure": "a measured one from the Crystallography Open Database"}, "values": {"sites": {"Cu1": {"Vzz_1e21_V_per_m2": 13.6, "asymmetry": 0.7, "Vzz_axis": "at 88° to its shortest bond (to C)", "isotope": "63Cu", "quadrupole_coupling_size_MHz": 72.5, "highest_NQR_line_MHz": 39.1}, "Cu2": {"Vzz_1e21_V_per_m2": 12.3, "asymmetry": 0.95, "Vzz_axis": "at 88° to its shortest bond (to N)", "isotope": "63Cu", "quadrupole_coupling_size_MHz": 65.6, "highest_NQR_line_MHz": 37.4}, "C1": {"Vzz_1e21_V_per_m2": -5.91, "asymmetry": 0.07}, "C2": {"Vzz_1e21_V_per_m2": 2.77, "asymmetry": 1.0}, "C3": {"Vzz_1e21_V_per_m2": 3.32, "asymmetry": 0.05}, "C4": {"Vzz_1e21_V_per_m2": 3.13, "asymmetry": 0.39}, "C5": {"Vzz_1e21_V_per_m2": 3.2, "asymmetry": 0.95}, "C6": {"Vzz_1e21_V_per_m2": 3.58, "asymmetry": 0.13}, "C7": {"Vzz_1e21_V_per_m2": 3.45, "asymmetry": 0.54}, "C8": {"Vzz_1e21_V_per_m2": 3.42, "asymmetry": 0.28}, "C9": {"Vzz_1e21_V_per_m2": 3.58, "asymmetry": 0.1}, "C10": {"Vzz_1e21_V_per_m2": 3.36, "asymmetry": 0.3}, "C11": {"Vzz_1e21_V_per_m2": 3.25, "asymmetry": 0.9}, "C12": {"Vzz_1e21_V_per_m2": 3.26, "asymmetry": 0.03}, "C13": {"Vzz_1e21_V_per_m2": 2.83, "asymmetry": 0.92}, "O1": {"Vzz_1e21_V_per_m2": -14.4, "asymmetry": 0.3, "isotope": "17O", "quadrupole_coupling_size_MHz": 8.89, "highest_NQR_line_MHz": 2.62}, "O2": {"Vzz_1e21_V_per_m2": 11.3, "asymmetry": 0.35, "isotope": "17O", "quadrupole_coupling_size_MHz": 6.98, "highest_NQR_line_MHz": 2.05}, "O3": {"Vzz_1e21_V_per_m2": -10.8, "asymmetry": 0.85, "isotope": "17O", "quadrupole_coupling_size_MHz": 6.7, "highest_NQR_line_MHz": 1.82}, "O4": {"Vzz_1e21_V_per_m2": -13.7, "asymmetry": 0.51, "isotope": "17O", "quadrupole_coupling_size_MHz": 8.47, "highest_NQR_line_MHz": 2.43}, "N1": {"Vzz_1e21_V_per_m2": -4.74, "asymmetry": 0.18, "isotope": "14N", "quadrupole_coupling_size_MHz": 2.34, "highest_NQR_line_MHz": 1.86}, "N2": {"Vzz_1e21_V_per_m2": -6.06, "asymmetry": 0.22, "isotope": "14N", "quadrupole_coupling_size_MHz": 3.0, "highest_NQR_line_MHz": 2.41}, "N3": {"Vzz_1e21_V_per_m2": -6.36, "asymmetry": 0.22, "isotope": "14N", "quadrupole_coupling_size_MHz": 3.15, "highest_NQR_line_MHz": 2.53}, "H1": {"Vzz_1e21_V_per_m2": 2.81, "asymmetry": 0.07, "isotope": "2H", "quadrupole_coupling_size_MHz": 0.194, "highest_NQR_line_MHz": 0.149}, "H2": {"Vzz_1e21_V_per_m2": 2.8, "asymmetry": 0.07, "isotope": "2H", "quadrupole_coupling_size_MHz": 0.194, "highest_NQR_line_MHz": 0.149}, "H3": {"Vzz_1e21_V_per_m2": 2.83, "asymmetry": 0.05, "isotope": "2H", "quadrupole_coupling_size_MHz": 0.196, "highest_NQR_line_MHz": 0.149}, "H4": {"Vzz_1e21_V_per_m2": 2.76, "asymmetry": 0.06, "isotope": "2H", "quadrupole_coupling_size_MHz": 0.191, "highest_NQR_line_MHz": 0.146}, "H5": {"Vzz_1e21_V_per_m2": 2.87, "asymmetry": 0.04, "isotope": "2H", "quadrupole_coupling_size_MHz": 0.198, "highest_NQR_line_MHz": 0.151}, "H6": {"Vzz_1e21_V_per_m2": 0.78, "asymmetry": 0.3, "isotope": "2H", "quadrupole_coupling_size_MHz": 0.054, "highest_NQR_line_MHz": 0.044}, "H7": {"Vzz_1e21_V_per_m2": 2.88, "asymmetry": 0.03, "isotope": "2H", "quadrupole_coupling_size_MHz": 0.199, "highest_NQR_line_MHz": 0.151}, "H8": {"Vzz_1e21_V_per_m2": 2.78, "asymmetry": 0.06, "isotope": "2H", "quadrupole_coupling_size_MHz": 0.192, "highest_NQR_line_MHz": 0.147}, "H9": {"Vzz_1e21_V_per_m2": 2.83, "asymmetry": 0.05, "isotope": "2H", "quadrupole_coupling_size_MHz": 0.196, "highest_NQR_line_MHz": 0.149}}}, "ground_state": {"method": "r²SCAN+rVV10", "program": "dft", "energy_above_hull_meV_per_atom": 237, "magnetic_order": "none"}, "notes_on_the_results": {"notes": ["By Löwdin's projections, Cu1's d orbitals hold 9.66 electrons, and dxy + dx²−y² − (dxz + dyz)/2 − dz² is −0.08, with z along the axis of Vzz; Cu2's d orbitals hold 9.67 electrons, and dxy + dx²−y² − (dxz + dyz)/2 − dz² is −0.07, with z along the axis of Vzz. These counts move charge from anions to cations, so they compare only between sites with like neighbours, and to about 0.03 electron. A positive imbalance makes Vzz more positive, but uneven p orbitals, which aren't counted, often outweigh it.", "Where the asymmetry is near 1, Vzz's sign and axis say little.", "The remaining notes are on the crystal's structure and ground state.", "Its volume ends 5% smaller than in the measured structure from which it began.", "The crystal's strongest bonds, judged by their lengths, formed layers before its relaxation, and now form a three-dimensional network."]}, "run_times": {"this_property": ["r²SCAN+rVV10 single point with electric field gradients (62 atoms, 60 k-points): 54 s on 16 vCPUs (AMD EPYC).", "r²SCAN+rVV10 single point (62 atoms, 60 k-points): 62 s on 16 vCPUs (AMD EPYC).", "Together these used 31 vCPU-minutes."]}}